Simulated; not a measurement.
{"formula": "Sn2AsSe", "space_group": "I4_1/amd", "property": "Mössbauer parameters", "of": {"nucleus": "119Sn"}, "method": {"name": "r²SCAN+rVV10", "program": "dft", "known_error": "In our tests its isomer shifts missed 27 measured ones by 0.12 mm/s on average, and its splittings were typically a quarter off, and too large for tin(II)."}, "notes": ["The parameters are for atoms at rest. Velocities are for the γ ray of 23.87 keV. The splitting has the sign of eQVzz, for the excited level's tabulated quadrupole moment Q of −132 mb (Stone, IAEA, INDC(NDS)-0833, 2021).", "The isomer shift is against CaSnO₃ or SnO₂, from the density at the nucleus by a straight line that is fitted to the measured shifts of 27 sites. How well it ranks similar crystals hasn't been tested.", "Spin–orbit coupling is left out, which can move the gradients at and beside Sn. In our tests it moved some heavy elements' by next to nothing, and Bi's in Bi₂Se₃ by over half."], "values": {"sites": {"Sn": {"isomer_shift_mm_per_s": 3.04, "quadrupole_splitting_mm_per_s": 0.81, "Vzz_1e21_V_per_m2": -9.34, "asymmetry": 0.53, "Vzz_axis": "at right angles to c (towards a neighbouring As)"}}}, "structure": {"origin_choice": 2, "cell": {"a": 5.792, "c": 11.935}, "sites": [["Sn", "8e", 0, 0.25, 0.1142], ["As", "4a", 0, 0.75, 0.125], ["Se", "4b", 0, 0.25, 0.375]], "relaxed_in": "r²SCAN+rVV10", "starting_structure": "a calculated one from the Alexandria database"}, "ground_state": {"method": "r²SCAN+rVV10", "program": "dft", "energy_above_hull_meV_per_atom": 49, "magnetic_order": "none"}, "notes_on_the_results": {"notes": ["By Löwdin's projections, Sn's valence shell holds 1.71 s and 1.95 p electrons, of which the p orbital along the axis of Vzz holds 0.70 electrons, and the two across it 0.62 each on average. These counts move charge from anions to cations, so they compare only between sites with like neighbours, and to about 0.03 electron. In our tests an imbalance of under 0.2 electron followed the gradient poorly. In a few test crystals an s electron was worth about +3.6 mm/s of shift, and a p electron −0.4."]}, "run_times": {"this_property": ["r²SCAN+rVV10 single point with electric field gradients, 2 runs (8 atoms): 11 s (972 k-points) and 12 s (2,025 k-points) on 16 vCPUs (AMD EPYC).", "r²SCAN+rVV10 single point (8 atoms, 432 k-points): 22 s on 4 vCPUs (AMD EPYC).", "Together these used 7.6 vCPU-minutes."]}}